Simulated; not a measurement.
{"series": "cyclo[C(CCH)CHCHCHCHCH]* → cyclo[C(CCH)CCHCHCHCH]* + H* on Mo(110)", "what_changes": "the layer that covers the face", "about": "These values are gathered from the members' own records, and the series may have further members that aren't given here. A pair of members is compared in the methods that have both. The methods disagree on it if two put it in opposite orders, each by more than any stated margin, and it's otherwise too close to tell if one is within that margin. Signs are counted likewise. A percentage is null where the mean size is within the margin. Agreement between methods doesn't show that they're right.", "quantities": [{"quantity": "the top above the free molecule, in eV", "methods_and_checks": ["Plane-wave PAW DFT. rev-vdW-DF2 made the structures and vibrations, from starts that learned potentials proposed, and r²SCAN+rVV10, optB88-vdW and RPBE are single points on those structures. optB88-vdW is close kin to rev-vdW-DF2, so their agreement shows little. RPBE has no dispersion, so it binds large fragments too weakly, to the slab and to each other. A star marks what is adsorbed. Energies are electronic, with no zero-point energy unless they say so. PET-MAD ran with D3 dispersion. A covered cell keeps its whole layer, and no barrier to getting through that is counted. Against 15 barriers of small molecules on Ru, Rh, Ir and NiAl, derived from measurements (three are those of functionals that match molecular beams, one of them RPBE), the mean absolute error was 0.41 eV (46% of the mean size) in rev-vdW-DF2, 0.50 (55%) in r²SCAN+rVV10, 0.35 (39%) in optB88-vdW and 0.16 (18%) in RPBE. On average rev-vdW-DF2 put the 7 from the gas 0.56 eV (77%) too low, the 5 splittings on the surface 0.29 eV (31%) too low and the 3 recombinations 0.28 eV (22%) too high. In rev-vdW-DF2, 29 differences between them of over 0.2 eV (0.87 on average) were 58% off, and 86% had the right sign. So rev-vdW-DF2 missed our pass mark (0.2 eV and 25%, with differences under 50% off and 85% right in sign). RPBE met it. Trends between faces are barely tested. No measured case had a halogen, a precursor or a large ligand, or was on Mo or a silicide. That check is of clean faces. Among spectators only two values were checked, water's binding among O on Ru and CO's barrier to burning among O on Rh (with 0.44 of a layer, against the measured 0.5), and the mean absolute error was 0.18 eV (20% of the mean size) in rev-vdW-DF2, 0.33 (37%) in r²SCAN+rVV10, 0.18 (21%) in optB88-vdW and 0.27 (30%) in RPBE. These are too few for a pass."], "members": [{"member": "none", "rev-vdW-DF2": -4.58, "r²SCAN+rVV10": -5.05, "optB88-vdW": -4.13, "RPBE": -2.44}, {"member": "O*, 12 in the cell, or 10.7 a nm²", "note": "Its own record lists doubts. ", "r²SCAN+rVV10": -2.58, "optB88-vdW": -2.06, "RPBE": -0.53}]}]}